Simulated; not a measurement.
{"formula": "CuAg2ZnGa", "space_group": "Imm2", "property": "optical response and colour of a metal", "method": {"name": "r²SCAN", "program": "dft", "known_error": "In our tests on 21 metals, its reflectance near 633 nm missed the measured one by 4 percentage points in the median, but by 19 to 28 in copper, TiN and AuAl₂, and in an earlier test by 38 in VN."}, "notes": ["The spectrum is that of independent particles, without local fields or spin–orbit coupling. The free electrons' damping isn't calculated, but taken as 0.1 eV. The transitions between bands are smeared by 0.1 eV, and their lifetimes, which would smooth peaks and dips, are left out.", "A reflectance is a flat surface's at normal incidence, and the colour is that of its mirror reflection in daylight. They and ε are means over polarisations. The film is free-standing and has that mean ε, and the sunlight is AM1.5G. The sphere is far smaller than the wavelength, and a value for a range is a mean over photon energy.", "r²SCAN puts the filled d bands of Cu and Ag too high, so any transitions from them begin too low, in a true metal by some tenths of an eV.", "The lowest plasmon is taken as the first energy at which ε₁ rises through zero with an ε₂ under 2, or under 5 if that zero is sharp. The strongest peak of energy loss can lie far higher. Over 8 eV ε₁ often grazes zero, so the plasmon can be many eV wide, and another zero could have counted. Its energy hasn't been tested against measurement."], "values": {"unscreened_plasma_energy_of_free_electrons_eV": 7.35, "least_unscreened_plasma_energy_over_polarisations_eV": 6.94, "polarisation_of_plasmon_and_onset": "along b", "lowest_plasmon_eV": 11.02, "interband_onset_eV": null, "reflectance_percent": {"450 nm": 64, "550 nm": 64, "633 nm": 72, "650 nm": 73}, "permittivity_at_633_nm": {"ε1": -14, "ε2": 15}, "interband_ε2": {"0.5 eV": 54, "0.75 eV": 39, "1 eV": 27, "1.25 eV": 25, "1.5 eV": 28, "2 eV": 14, "3 eV": 11, "5 eV": 3.9}, "plasmonic_quality_−ε1/ε2_at_633_nm": 0.95, "colour_CIELAB": {"L*": 85, "a*": 4, "b*": 1, "C*": 4}, "sunlight_absorbed_by_an_opaque_piece_percent": 26, "daylight_through_a_10_nm_film_percent": 25, "width_of_hyperbolic_range_eV": 0.0, "absorption_of_a_small_sphere_in_water_um2_per_um3": {"400 to 700 nm": 15, "700 to 1350 nm": 3.2}, "mean_interband_ε2_from_800_to_2500_nm": 33}, "structure": {"cell": {"a": 2.842, "b": 4.241, "c": 12.855}, "sites": [["Cu", "2a", 0, 0, 0], ["Ag", "2b", 0, 0.5, 0.3133], ["Ag", "2b", 0, 0.5, 0.6845], ["Zn", "2b", 0, 0.5, 0.1037], ["Ga", "2b", 0, 0.5, 0.9005]], "relaxed_in": "r²SCAN", "starting_structure": "a calculated one from the Alexandria database"}, "ground_state": {"method": "r²SCAN", "program": "dft", "energy_above_hull_meV_per_atom": 73, "magnetic_order": "none"}, "notes_on_the_results": {"notes": ["The free electrons' plasma energy is 7.35 eV (7.0 along a, 8.0 along b and 6.9 along c). The plasmon is given for light polarised along b, where the crystal conducts best. With the transitions between bands, the lowest plasmon lies at 11.02 eV, where that polarisation's ε₁ rises through zero and ε₂, with the free electrons' part, is 1.5.", "For light polarised along b, the ε₂ of the transitions between bands is already over 1 at 0.3 eV, the lowest energy that is looked at, so no onset is given. A clear window, in which it stays under 1 just above the plasmon, is looked for only where the plasmon lies under 5 eV.", "At 633 nm, depending on the polarisation, it reflects 70% along a, 72% along b and 74% along c, a contrast of 4 points.", "The absorption of a small sphere of it in water has no strong, clear peak between 0.5 and 5 eV, but rises to 135 μm² per μm³ by 5 eV. The sphere's plasmon needs ε₁ near −3.5 and a small ε₂."]}, "run_times": {"this_property": ["r²SCAN single point with independent-particle optics (5 atoms, 768 k-points, 384-point k-mesh for the optics, 67 bands, k·p interpolation between the k-points): 88 s on 4 vCPUs (AMD EPYC)."]}}